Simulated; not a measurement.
{"formula": "Ti4CrPd3", "space_group": "P4/mmm", "property": "electric field gradients and quadrupole couplings", "method": {"name": "r²SCAN", "program": "our DFT code", "known_error": "In our tests on 74 crystals, none a known magnet or with a U, 83 quadrupole couplings lay typically 10% from the measured ones, but small ones can be far off, and in four salts with nearly degenerate d orbitals Fe's Mössbauer splittings were mostly 1.6 to 3 times too large."}, "notes": ["The gradients are for atoms at rest. Vzz is the tensor's principal value of largest size. A coupling is the size of eQVzz/h, for the isotope's tabulated quadrupole moment Q (Stone, IAEA, INDC(NDS)-0833, 2021). A site's number counts its element's sites in the structure's order.", "The gradients are those of the magnetic state, whose order, uneven filling of the orbitals or slight distortion can give a site a gradient or an asymmetry that the structure's symmetry forbids. Where it makes a site's atoms differ, the largest is given. An NQR line leaves out the hyperfine field of that order, which would split it.", "The remaining notes are on the crystal's structure and ground state.", "r²SCAN puts the magnetic metals Cr, Fe and Co too low in energy beside many of their compounds, so one that has been made can seem unstable, most of all where that element is among its competing phases.", "r²SCAN can give a metal moments that are too large, or that the real one lacks, and can choose the wrong order."], "caution": "Some of these results are doubtful; see the notes after them.", "values": {"sites": {"Ti1": {"Vzz_1e21_V_per_m2": 0.25, "asymmetry": 0.0, "Vzz_axis": "along c", "isotope": "49Ti", "quadrupole_coupling_size_MHz": 1.5, "highest_NQR_line_MHz": 0.321}, "Ti2": {"Vzz_1e21_V_per_m2": 0.7, "asymmetry": 0.0, "Vzz_axis": "along c", "isotope": "49Ti", "quadrupole_coupling_size_MHz": 4.18, "highest_NQR_line_MHz": 0.896}, "Cr": {"Vzz_1e21_V_per_m2": 4.87, "asymmetry": 0.0, "isotope": "53Cr", "quadrupole_coupling_size_MHz": 17.7, "highest_NQR_line_MHz": 8.83}, "Pd1": {"Vzz_1e21_V_per_m2": 1.98, "asymmetry": 0.0, "isotope": "105Pd", "quadrupole_coupling_size_MHz": 31.6, "highest_NQR_line_MHz": 9.48}, "Pd2": {"Vzz_1e21_V_per_m2": -3.75, "asymmetry": 0.0, "isotope": "105Pd", "quadrupole_coupling_size_MHz": 59.8, "highest_NQR_line_MHz": 17.9}}}, "structure": {"cell": {"a": 2.942, "c": 14.122}, "sites": [["Ti", "2g", 0, 0, 0.111], ["Ti", "2g", 0, 0, 0.3696], ["Cr", "1c", 0.5, 0.5, 0], ["Pd", "1d", 0.5, 0.5, 0.5], ["Pd", "2h", 0.5, 0.5, 0.2363]], "relaxed_in": "r²SCAN", "starting_structure": "a calculated one from the Alexandria database"}, "ground_state": {"method": "r²SCAN", "program": "our DFT code", "energy_above_hull_meV_per_atom": 41, "magnetic_order": "ferromagnetic", "kind_of_order_is_decided_in_this_method": false}, "notes_on_the_results": {"notes": ["The gradient at Pd1 and Pd2 is what is left of large parts that cancel. In our repeats of gradients over 0.3 × 10²¹ V/m² that passed our other checks, our DFT code's and VASP's sizes differed by over a quarter at 3 of 36 sites of Pd and 12 of 55 of Pt.", "At Cr, Pd1 and Pd2, a coarser mesh of k-points may change the gradient by up to a quarter, or by 0.04 × 10²¹ V/m² where it is small.", "The remaining notes are on the crystal's structure and ground state.", "The magnetic order is undecided, since the lowest states are too close to rank with confidence."]}, "run_times": {"this_property": ["Our DFT code, r²SCAN single point with electric field gradients, 2 runs (8 atoms, spin-polarised): 39 s (1,452 k-points) and 83 s (3,136 k-points) on 16 vCPUs (AMD EPYC)."]}}